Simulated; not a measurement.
{"formula": "Sr3CrTi2O9", "space_group": "P-3m1", "property": "surface energy and band edges", "of": {"face": "(1 0 -1 0)", "termination": "half a plane of O, with SrTiO at 0.78 Å beneath it as cut"}, "method": {"name": "r²SCAN on a slab, with HSE06 for the band edges that are marked so", "program": "dft", "known_error": "Magnets with a gap are untested, and on ten faces of other crystals ionisation energies were on average 0.8 eV too low in r²SCAN and 0.4 eV off in HSE06, and up to 1.7 and 1.1 too low."}, "notes": ["The slab was started in the crystal's magnetic order, and no other was tried at the face.", "The band edges given are the crystal's own.", "The surface stress is rough: in our test on one face of a metal, it went from 0.8 to 1.9 N/m with the mesh and the thickness.", "The moments are sizes, for each element's outermost atoms, however deep those lie. Each is within a sphere whose radius is about 0.4 of its atom's shortest bond, so a change in that bond at the face changes the value by that alone.", "The cut leaves half of one plane on each side, and a face that ends in a whole plane can have very different values.", "The cut breaks 27.3 Sr–O (2.70 to 2.76 Å) and 10.9 Ti–O (1.92 to 1.94 Å) bonds per nm², for the two new faces together.", "In r²SCAN+U (U = 1 eV on Cr and 1.4 eV on Ti) the crystal has a gap of 0.46 eV. Here it's relaxed and cut without the U, which our slabs keep only for closed shells, or for magnets with a clear gap. The slab's d or f electrons may still have settled in other orbitals than the crystal's, which isn't checked directly.", "The slab's atoms weren't shaken in DFT, so any distortion that orders the orbitals at the face may have been missed. In our tests with a U on six faces whose ions have a choice of orbitals, shaking lowered two surface energies, by 12 and 23%.", "The slab is bare and stoichiometric. A learned potential (PET-OMat) chose its cut and starting positions, from which r²SCAN relaxed it, with its middle held. A reconstruction may have been missed.", "The remaining notes are on the crystal's structure and ground state.", "r²SCAN can choose the wrong magnetic order, or give one to a crystal that really has none."], "caution": "Some of these results are doubtful; see the notes after them.", "structure": {"cell": {"a": 5.482, "c": 6.715}, "sites": [["Sr", "1a", 0, 0, 0], ["Sr", "2d", "1/3", "2/3", 0.3348], ["Cr", "1b", 0, 0, 0.5], ["Ti", "2d", "1/3", "2/3", 0.8307], ["O", "3e", 0.5, 0, 0], ["O", "6i", 0.1645, 0.8355, 0.664]], "relaxed_in": "r²SCAN", "starting_structure": "a calculated one from the Alexandria database", "slab": {"atoms": 90, "thickness_A": 28.6, "surface_cell": {"a": 5.46, "b": 6.72, "gamma": 90.0}}}, "values": {"surface_energy_J_per_m2": 1.22, "ionisation_energy_eV": 5.86, "electron_affinity_eV": 5.61, "ionisation_energy_hse06_eV": 7.21, "electron_affinity_hse06_eV": 5.26, "work_function_eV": 5.67, "gap_at_face_eV": 0.0, "tensile_surface_stress_averaged_over_directions_N_per_m": -0.1, "outer_atoms_move_out_from_slab_middle_A": {"O": 0.35}, "moment_within_spheres_of_topmost_atoms_μB": {"Cr": 1.38}, "their_moment_within_spheres_in_the_crystal_μB": {"Cr": 1.59}}, "ground_state": {"method": "r²SCAN", "program": "dft", "energy_above_hull_meV_per_atom": 7, "magnetic_order": "antiferromagnetic"}, "notes_on_the_results": {"notes": ["Relaxing moves O atoms by up to 1.4 Å, so the values are of a face that has rearranged, and may no longer end as it was cut.", "The slab has no gap. That may be because its faces have states of their own, but also because its d or f electrons have filled other orbitals than in the crystal, so all its values are doubtful.", "HSE06 was run on a mesh that is coarse for a slab with no gap, so its band edges are less sure.", "The surface stress isn't converged with thickness: a thinner slab gives -0.6 N/m.", "Another cut of this face, which the learned potential puts about as low or lower, wasn't calculated to the end or failed a check.", "The remaining notes are on the crystal's structure and ground state.", "In its magnetic order, a distortion strains the crystal by up to 0.7% and shifts atoms by up to 0.04 Å, which is averaged out in the structure that is given.", "Without a U, the gap in r²SCAN of a compound with moments on an open d shell can be several times too narrow."]}, "run_times": {"this_property": ["The learned potential PET-OMat, first guess at the structure, which DFT may not use (30 atoms): 11 s on 4 vCPUs (AMD EPYC).", "The learned potential PET-OMat, screening and relaxations of candidate slabs, 4 runs: from 83 s (at most 96 atoms, 1 face) to 11 min (at most 200 atoms, 5 faces) on 16 vCPUs (AMD EPYC), summing to 21 min.", "r²SCAN single point, 19 runs (spin-polarised): from 26 s (30 atoms, 108 k-points) to 13 min (90 atoms, 60 k-points, cell with vacuum) on 16 vCPUs (AMD EPYC), summing to 73 min.", "r²SCAN single point, 3 runs (90 atoms, 90 k-points, spin-polarised, cell with vacuum): 12 to 16 min each on 32 vCPUs (AMD EPYC), summing to 40 min.", "r²SCAN relaxation in a fixed cell, 11 runs (spin-polarised, cell with vacuum): from 3.4 min (60 atoms, 15 k-points, 9 steps) to 20 min (90 atoms, 20 k-points, 16 steps) on 16 vCPUs (AMD EPYC), summing to 1.8 h.", "HSE06 single point with band energies (30 atoms, 18 k-points, bands at 6 k-points, spin-polarised): 86 s on 16 vCPUs (AMD EPYC).", "r²SCAN single point with band energies (30 atoms, 18 k-points, bands at 1 k-point, spin-polarised): 25 s on 4 vCPUs (AMD EPYC).", "r²SCAN single point with band energies, 2 runs (spin-polarised): 20 s (30 atoms, 64 k-points, bands at 1 k-point) and 12 min (150 atoms, 12 k-points, bands at 17 k-points, cell with vacuum) on 16 vCPUs (AMD EPYC).", "HSE06 single point, 3 runs (spin-polarised, cell with vacuum): from 7.9 min (90 atoms, 4 k-points) to 13 min (60 atoms, 12 k-points) on 16 vCPUs (AMD EPYC), summing to 34 min.", "HSE06 single point, unfinished (60 atoms, 12 k-points, spin-polarised, cell with vacuum): 20 h on 16 vCPUs (AMD EPYC).", "Together these used 408 vCPU-hours.", "These runs were for 4 cuts of its faces together."]}}